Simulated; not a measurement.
{"formula": "Ag2CuTaS4", "space_group": "Pmn2_1", "property": "orbital make-up of the electronic states", "method": {"name": "r²SCAN, with Löwdin's projections of the states", "program": "our DFT code", "known_error": "In our tests on 61 crystals, our DFT code and VASP agreed within 0.05 eV on a centre and 1 point on a share nine times in ten, but another choice of orbitals often changes a share by 10 to 60% of itself, and typically moves a centre by 0.1 eV, or by 0.3 for an early metal's d and 0.7 for a metal's p."}, "notes": ["Our DFT code projects the states on free atoms' orbitals, made orthogonal by Löwdin's method, and our own script averages over energy, so counts and shares are approximate.", "A shell's centre is the mean energy of the middle 80% of its filled states, over all its element's atoms, and its marks are the means around their 10% and 90% points. Its count includes its share of the bonds, so a formally empty shell has one too.", "Energies are from the valence-band top, and states are counted down to −12 eV, or −17 for Ta 5d and S 3p. A shell may have gaps between its marks, so its centre is a mean and needn't be a level. Weight in a distant band can pull a mark far out, and the centre too.", "The shares of the highest filled and the lowest empty state are means over any states that are degenerate with them. Those within 0.3 eV can differ, since a flatter band nearby can outweigh that state.", "The rest of the states lies in shells that aren't named, such as most elements' outer s, or in no orbital, as between the atoms. Most metals' empty p shells aren't projected on, so their neighbours' counts and shares take in part of that weight.", "These states are calculated without spin–orbit coupling, which would split Ta 5d.", "The remaining notes are on the crystal's structure and ground state.", "r²SCAN puts Cu's and Ag's filled d levels too high, so such a compound's gap is typically 0.6 to 1.1 eV too narrow, and can close."], "structure": {"cell": {"a": 7.599, "b": 6.883, "c": 6.627}, "sites": [["Ag", "4b", 0.2477, 0.183, 0], ["Cu", "2a", 0, 0.6635, 0.0159], ["Ta", "2a", 0, 0.333, 0.5264], ["S", "2a", 0, 0.3676, 0.1848], ["S", "2a", 0, 0.6333, 0.6731], ["S", "4b", 0.2473, 0.8293, 0.1214]], "relaxed_in": "r²SCAN", "starting_structure": "a calculated one from the Alexandria database"}, "values": {"filled_shells": {"Ag 4d": {"electrons_per_atom": 9.8, "centre_eV": -3.44, "lower_mark_eV": -4.8, "upper_mark_eV": -1.7}, "Cu 3d": {"electrons_per_atom": 9.7, "centre_eV": -1.58, "lower_mark_eV": -3.6, "upper_mark_eV": -0.5}, "Ta 5d": {"electrons_per_atom": 3.6, "centre_eV": null, "lower_mark_eV": null, "upper_mark_eV": -0.9}, "S 3p": {"electrons_per_atom": 4.7, "centre_eV": -3.51, "lower_mark_eV": -5.1, "upper_mark_eV": -0.8}}, "shares_within_0.3_eV_of_the_valence_band_top_percent": {"S 3p": 48, "Cu 3d": 35, "Ag 4d": 11, "Ta 5d": 3, "the rest": 3}, "shares_within_0.3_eV_of_the_conduction_band_bottom_percent": {"Ta 5d": 60, "S 3p": 17, "Cu 3d": 2, "Ag 4d": 1, "the rest": 19}, "shares_of_the_highest_filled_state_percent": {"S 3p": 54, "Cu 3d": 29, "Ag 4d": 12, "Ta 5d": 2, "the rest": 2}, "shares_of_the_lowest_empty_state_percent": {"Ta 5d": 62, "S 3p": 15, "Cu 3d": 2, "Ag 4d": 1, "the rest": 21}}, "ground_state": {"method": "r²SCAN", "program": "our DFT code", "energy_above_hull_meV_per_atom": 30, "magnetic_order": "none"}, "notes_on_the_results": {"notes": ["Part of Ta 5d lies far down, among the s bands, which pull its lower mark down to −9.1 eV, and can pull its centre too, which comes out at −3.39 eV, so neither is given as a value."]}, "run_times": {"this_property": ["Our DFT code, r²SCAN single point with density of states (16 atoms, 4×4×4 k-mesh, 576-point k-mesh for the density of states): 63 s on 16 vCPUs (AMD EPYC)."]}}